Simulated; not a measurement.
{"formula": "GeNb2Se4", "space_group": "P2_1/c", "property": "spin–orbit splittings at the band edges", "method": {"name": "r²SCAN with spin–orbit coupling", "program": "dft", "known_error": "In our tests on 11 semiconductors with no atom heavier than tellurium, r²SCAN's split-off energies were typically 5% under the measured ones (in Carrier and Wei, arXiv:cond-mat/0403409), while its gaps are usually too narrow, and its spin splittings have had only one test against measurement (Sakano et al., arXiv:1205.3005)."}, "notes": ["The bands, and so the gap, were made self-consistent with spin–orbit coupling, with no atom moved.", "The crystal has an inversion, which with time reversal keeps every level twofold, so no band's spins are split.", "Coordinates of k are in the reciprocal axes of the conventional cell."], "caution": "The crystal's structure or ground state is in some doubt; see the notes after the results.", "values": {"r²SCAN_gap_without_the_coupling_eV": 0.07, "r²SCAN_gap_with_the_coupling_eV": 0.06, "valence_top_at": "near k = (0.08, 0, −0.08)", "conduction_bottom_at": "near k = (0, 0.23, 0)", "valence_spin_splitting_meV": 0, "valence_spin_splitting_coefficient_α_eV_Å": 0, "conduction_spin_splitting_meV": 0, "conduction_spin_splitting_coefficient_α_eV_Å": 0}, "structure": {"cell": {"a": 6.15, "b": 7.711, "c": 13.78, "beta": 108.56}, "sites": [["Ge", "4e", 0.2503, 0.1261, 0.2507], ["Nb", "4e", 0.1432, 0.0339, 0.7496], ["Nb", "4e", 0.3567, 0.7139, 0.7501], ["Se", "4e", 0.0551, 0.2389, 0.3816], ["Se", "4e", 0.1315, 0.7365, 0.3811], ["Se", "4e", 0.3683, 0.5145, 0.1182], ["Se", "4e", 0.4442, 0.0148, 0.1192]], "relaxed_in": "r²SCAN+rVV10", "starting_structure": "a guess, made by putting other elements into another crystal's structure, and relaxing or resizing it with learned potentials"}, "ground_state": {"method": "r²SCAN+rVV10", "program": "dft", "energy_above_hull_meV_per_atom": 20, "magnetic_order": "none"}, "notes_on_the_results": {"notes": ["Without the coupling, neither edge is a threefold level that lies clear of the other bands, so no split-off energy is given.", "The remaining notes are on the crystal's structure and ground state.", "In r²SCAN+rVV10, a gap as narrow as this crystal's is often half the real one, or less."]}, "run_times": {"this_property": ["r²SCAN single point (28 atoms, 16 k-points): 30 s on 4 vCPUs (AMD EPYC).", "r²SCAN single point (28 atoms, 72 k-points): 17 s on 16 vCPUs (AMD EPYC).", "r²SCAN single point with band energies, 3 runs (28 atoms, 40 k-points): from 14 s (bands at 10 k-points) to 44 s (bands at 65 k-points) on 16 vCPUs (AMD EPYC), summing to 82 s.", "r²SCAN+SOC single point with band energies (28 atoms, 24 k-points, with a search for the band edges over many further k-points): 50 s on 16 vCPUs (AMD EPYC).", "Together these used 42 vCPU-minutes."]}}